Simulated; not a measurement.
{"formula": "Sr2GaTaO6", "space_group": "I4/m", "property": "point defect", "of": {"defect": "O vacancy", "site": ["O", "4e", 0, 0, 0.2503]}, "method": {"name": "DD-RSH-CAM supercell at one k-point, with the atoms held where r²SCAN left them after a search in PBEsol, and corrected for its size", "program": "VASP 6.6.1, with our DFT code for the band gap and the permittivities, and pydefect 0.10.1 for the correction", "known_error": "Seven anion vacancies' levels were 0.2 eV from measured ones on average."}, "notes": ["A charge more negative than −2 would be unusual for this defect, and isn't counted.", "Each charge's spin was chosen at a k-point that splits degenerate levels, and in PBEsol unless another came close there, so a higher one may be the true one.", "The remaining notes are on the crystal's structure and ground state.", "In a wide-gap oxide of Ti, V, Nb, Ta, Mo or W, the gap in r²SCAN is typically 0 to 15% below the measured edge of absorption, by our tests.", "With spin–orbit coupling a gap in r²SCAN is usually too narrow, so it needn't be nearer the real one than the gap without."], "caution": "Some of these results are doubtful; see the notes after them.", "values": {"host_band_gap_eV": 6.97, "stable_charges": [2, 1, 0, -1, -2], "further_charges_may_be_stable": true, "transition_levels": [{"charges": "+2/+1", "above_valence_band_eV": 4.41, "below_conduction_band_eV": 2.57}, {"charges": "+1/0", "above_valence_band_eV": 4.42, "below_conduction_band_eV": 2.55}, {"charges": "0/-1", "above_valence_band_eV": 5.56, "below_conduction_band_eV": 1.41}, {"charges": "-1/-2", "above_valence_band_eV": 5.88, "below_conduction_band_eV": 1.1}]}, "structure": {"cell": {"a": 5.561, "c": 7.927}, "sites": [["Sr", "4d", 0, 0.5, 0.25], ["Ga", "2a", 0, 0, 0], ["Ta", "2b", 0, 0, 0.5], ["O", "4e", 0, 0, 0.2503], ["O", "8h", 0.2222, 0.2777, 0]], "relaxed_in": "r²SCAN", "starting_structure": "a measured one from the Crystallography Open Database"}, "ground_state": {"method": "r²SCAN", "program": "our DFT code", "energy_above_hull_meV_per_atom": 0, "magnetic_order": "none"}, "notes_on_the_results": {"notes": ["Charges from +2 to −4 were calculated, in a supercell of 60 atoms whose images lie 9.6 Å apart. There, at one mean-value k-point, away from Γ, VASP relaxed 21 defect structures with PBEsol, and then, with r²SCAN, the best at each charge that the defect held. A relaxation stops, often at its first step in the second functional, once it is predicted to gain under 4 meV more in the first or 8 meV in the second, and that gain is counted. One that runs out of steps may have up to 50 meV left. The size correction (after Kumagai and Oba) uses a static permittivity of 25 to 27 by axis. Of two sites it is on the one that is lowest at a charge of +2, by 0.06 eV in PBEsol. Its other charges were started only there, and on another site its levels may differ.", "VASP then ran DD-RSH-CAM on seven of the defect's structures and on the perfect cell, with the atoms held. Those are the states that were stable in r²SCAN or might become so, and the hybrid hasn't tested any other charge. The valence-band top is the perfect cell's highest level, moved by r²SCAN's step from its k-point to the true top, and the gap of 7.0 eV is DD-RSH-CAM's by our DFT code. These values leave out spin–orbit coupling, which narrows the ground state's gap by 0.11 eV. DD-RSH-CAM's share of exact exchange falls from 100% at short range to 24% at long range, which is the inverse of the crystal's electronic permittivity, and is half way between at 0.3 Å. Where a band edge is made of d levels whose shell isn't full, DD-RSH-CAM's gap can be far too wide: by 1 to 3 eV in the monoxides from MnO to NiO (Liu et al., 2020, J. Phys.: Condens. Matter 32, 015502). In our tests it is 0.7 eV too wide in TiO₂, whose shell is empty, and in LiCoO₂, whose cobalt has no moment, it is 6.5 eV where HSE06 gives 4.2.", "The study in r²SCAN has these doubts. At a charge of −4, but for the move of the conduction-band bottom to HSE06's, electrons are bound hardly more deeply than in the perfect crystal, if at all, and may lie on the host. So that charge isn't counted. Whether a charge more negative than −2 is stable isn't known, since that turns on an energy that this method can't give. The hybrid ran only on its structures, so a level beside a charge of −4 isn't settled here either.", "As the Fermi level rises through the gap, the defect's charge seems to go from +2 to +1, then 0, then −1, then −2, then −4. (+2/+1) lies 4.41 eV above the valence-band top and 2.57 eV below the conduction-band bottom. (+1/0) lies 4.42 eV above the valence-band top and 2.55 eV below the conduction-band bottom. (0/−1) lies 5.56 eV above the valence-band top and 1.41 eV below the conduction-band bottom. (−1/−2) lies 5.88 eV above the valence-band top and 1.10 eV below the conduction-band bottom. (−2/−4) isn't settled, and came out 6.46 eV above the valence-band top and 0.51 eV below the conduction-band bottom. It takes more than one electron at once, but there the charge −3 lies 0.09 eV higher, so near that a negative U isn't shown.", "Counting from the valence-band top, the study from r²SCAN's energies, in HSE06's gap of 5.7 eV, has (+2/0) at 3.47 eV; (0/−1) at 4.87 eV; (−1/−2) at 5.04 eV; (−2/−4) at 5.53 eV. That puts (+2/0) 2.19 eV, (0/−1) 0.80 eV, (−1/−2) 0.62 eV and (−2/−4) 0.13 eV below HSE06's conduction-band bottom. Not all of that study's levels are settled.", "At a charge of +2, its nearest Ga (at first 1.98 Å away) moves about 0.15 Å outwards, and its nearest Ta (at first 1.98 Å away) moves about 0.2 Å outwards. At a charge of +1, with one unpaired electron and 36% of the atoms' spin on one Ga and one Ta, its nearest Ga (at first 1.98 Å away) moves by under 0.05 Å on average, and its nearest Ta (at first 1.98 Å away) moves about 0.1 Å outwards. At a charge of 0, its nearest Ga (at first 1.98 Å away) moves about 0.6 Å inwards, and its nearest Ta (at first 1.98 Å away) moves by under 0.05 Å on average. At a charge of −1, with one unpaired electron and 76% of the atoms' spin on one Ta, its nearest Ga (at first 1.98 Å away) moves about 0.7 Å inwards, and its nearest Ta (at first 1.98 Å away) moves about 0.15 Å inwards. At a charge of −2, with two unpaired electrons and 79% of the atoms' spin on one Ta, its nearest Ga (at first 1.98 Å away) moves about 0.8 Å inwards, and its nearest Ta (at first 1.98 Å away) moves about 0.3 Å inwards.", "At a charge of −2, DD-RSH-CAM leaves a force of 1.0 eV/Å, net of any in the perfect cell, on an atom, so that state might gain up to some tenths of an eV by relaxing.", "At a charge of −4 the defect has more electrons than its kind usually holds. The extra electrons may be trapped on the host's atoms beside it, and no run shows whether they would be lower if trapped far away.", "The charge +1 is stable by only 0.01 eV, which is within this method's error, so it may not be stable at all. In the study in r²SCAN, the last electron at a charge of −2 is bound hardly more deeply, if at all, than one that traps itself in the perfect crystal, which gains 0.56 eV with its self-interaction avoided. So it may belong or pass to the host, and that charge may not be stable."]}, "run_times": {"this_property": ["Our DFT code, r²SCAN DFPT permittivity and Born charges with their ground state (10 atoms, 4×4×4 k-mesh, further k-points of its own for the field's response): 18 s on 16 vCPUs (Intel Xeon).", "Our DFT code, RPA@r²SCAN dielectric matrix at one q-point with its ground state (10 atoms, 4 k-points, 1,100 empty bands, 150 eV screening cutoff): 12 s on 16 vCPUs (AMD EPYC).", "Our DFT code, DD-RSH-CAM single point (10 atoms, 4×4×4 k-mesh): 23 s on 16 vCPUs (AMD EPYC).", "Our DFT code, DD-RSH-CAM's screened stand-in single point with band energies (10 atoms, 4×4×4 k-mesh, bands at 3 k-points): 36 s on 16 vCPUs (AMD EPYC).", "Our DFT code, HSE06 single point with band energies (10 atoms, 4×4×4 k-mesh, bands at 3 k-points): 24 s on 16 vCPUs (AMD EPYC).", "Our DFT code, r²SCAN single point with band energies (10 atoms, 6×6×6 k-mesh, bands at 4 k-points): 11 s on 4 vCPUs (AMD EPYC).", "Our DFT code, r²SCAN DFPT Γ-point phonons, permittivity and Born charges with their ground state (10 atoms, 4×4×4 k-mesh, further k-points of its own for the field's response): 21 s on 16 vCPUs (Intel Xeon).", "pydefect, finite-size charge corrections, 30 runs: 2 to 3 s each on 4 vCPUs, summing to 66 s.", "Its runs, timed or not, include those on the perfect crystal, and the semilocal search for the defect's structures."]}}